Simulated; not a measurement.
{"formula": "Sc3Cu4Ge2Si2", "space_group": "Immm", "property": "Bader charges", "method": {"name": "r²SCAN, with Bader's analysis of the density", "program": "our DFT code", "known_error": "In our tests on over 100 crystals, our DFT code's and VASP's mean charges of an element differed by 0.01 e in the median, and by about 0.3 e at most, in perchlorates, where our DFT code's match a calculation with all the electrons."}, "notes": ["A Bader charge is not an oxidation state: in a salt it's usually smaller, and in an alloy it also counts how the atoms share the space.", "Our own script averages the atoms' charges, and gives any maximum of the density on a bond between two like atoms of a non-metal or metalloid to those atoms.", "Electrons between the atoms, as in an electride, count as an atom's unless the density has a maximum there."], "caution": "The crystal's structure or ground state is in some doubt; see the notes after the results.", "structure": {"cell": {"a": 3.987, "b": 6.449, "c": 13.165}, "sites": [["Sc", "2a", 0, 0, 0], ["Sc", "4j", 0.5, 0, 0.3737], ["Cu", "8l", 0, 0.3065, 0.3335], ["Ge", "4i", 0, 0, 0.2174], ["Si", "4h", 0, 0.1853, 0.5]], "relaxed_in": "r²SCAN", "starting_structure": "a calculated one from the Open Quantum Materials Database"}, "values": {"mean_charges_e": {"Sc": 1.57, "Cu": -0.32, "Ge": -0.7, "Si": -1.01}, "mean_basin_volumes_Å3": {"Sc": 11.1, "Cu": 14.2, "Ge": 18.6, "Si": 21.0}}, "ground_state": {"method": "r²SCAN", "program": "our DFT code", "energy_above_hull_meV_per_atom": 31, "magnetic_order": "none"}, "notes_on_the_results": {"notes": ["The remaining notes are on the crystal's structure and ground state.", "The crystal lies 31 meV per atom above another structure of this formula, one from OQMD in space group Immm too but with its atoms arranged differently."]}, "run_times": {"this_property": ["Our DFT code, r²SCAN single point with Bader charges (11 atoms, 540 k-points): 67 s on 4 vCPUs (Intel Xeon)."]}}